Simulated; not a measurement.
{"formula": "SiSe2", "space_group": "P2_1/c", "property": "point defect", "of": {"defect": "Al on Si's site", "site": ["Si", "4e", 0.1616, 0.1543, 0.2789]}, "method": {"name": "HSE06 supercell at one k-point, with the atoms held where r²SCAN+rVV10 left them after a search in PBEsol, and corrected for its size", "program": "VASP 6.6.1, with our DFT code for the band gap and the permittivities, and pydefect 0.10.1 for the correction", "known_error": "Only two deep acceptors' levels were checked, which were 0.06 and 0.13 eV deeper than measured; it binds localised holes less deeply than our study in r²SCAN, by up to 2 eV in the widest gaps."}, "notes": ["Only the nearest neighbours are listed, so longer bonds may be left out.", "The remaining notes are on the crystal's structure and ground state.", "A crystal with this formula and space group has been made, but this one began from another, predicted structure, and needn't have the same arrangement of atoms.", "The gap in r²SCAN+rVV10 is typically 20 to 30% too narrow, by our tests."], "caution": "Some of these results are doubtful; see the notes after them.", "structure": {"cell": {"a": 6.877, "b": 16.45, "c": 11.982, "beta": 90.69}, "sites": [["Si", "4e", 0.1616, 0.1543, 0.2789], ["Si", "4e", 0.1658, 0.5034, 0.2927], ["Si", "4e", 0.3355, 0.1507, 0.7227], ["Si", "4e", 0.336, 0.693, 0.2247], ["Se", "4e", 0.0888, 0.6707, 0.0996], ["Se", "4e", 0.1617, 0.0274, 0.2011], ["Se", "4e", 0.161, 0.2467, 0.1384], ["Se", "4e", 0.2236, 0.1119, 0.8938], ["Se", "4e", 0.281, 0.0347, 0.6219], ["Se", "4e", 0.3324, 0.6092, 0.3757], ["Se", "4e", 0.3379, 0.676, 0.7879], ["Se", "4e", 0.4177, 0.171, 0.3986]], "relaxed_in": "r²SCAN+rVV10", "starting_structure": "a guess, made by putting other elements into another crystal's structure, and relaxing or resizing it with learned potentials"}, "values": {"host_band_gap_eV": 3.09, "stable_charges": [0, -1], "further_charges_may_be_stable": true, "transition_levels": [{"charges": "0/-1", "above_valence_band_eV": null, "below_conduction_band_eV": null}]}, "ground_state": {"method": "r²SCAN+rVV10", "program": "our DFT code", "energy_above_hull_meV_per_atom": 0, "magnetic_order": "none"}, "notes_on_the_results": {"notes": ["Charges from +1 to −1 were calculated, in a supercell of 96 atoms whose images lie 13.7 Å apart. There, at one mean-value k-point, away from Γ, VASP relaxed ten defect structures with PBEsol, and then, with r²SCAN+rVV10, the best at each charge that the defect held. A relaxation stops, often at its first step in the second functional, once it is predicted to gain under 4 meV more in the first or 8 meV in the second, and that gain is counted. One that runs out of steps may have up to 50 meV left. The size correction (after Kumagai and Oba) uses a static permittivity of 4.4 to 8.0 by axis. Of three sites it is on the one that is lowest at a charge of −1, by 0.08 and 0.08 eV in PBEsol. Its other charges were started only there, and on another site its levels may differ. Of the four sites that Si has, only three were calculated.", "VASP then ran HSE06 on three of the defect's structures and on the perfect cell, with the atoms held. Those are the states that were stable in r²SCAN or might become so, and the hybrid hasn't tested any other charge. The valence-band top is the perfect cell's highest level, moved by r²SCAN's step from its k-point to the true top, and the gap of 3.1 eV is HSE06's by our DFT code.", "As the Fermi level rises through the gap, the defect's charge goes from 0 to −1. (0/−1) isn't settled: at a charge of 0, the study in r²SCAN, with self-interaction taken out, traps its hole, and the hybrid binds it less than that study does, and by under 0.6 eV if at all, on a structure from that study. It isn't known whether the defect can turn positive.", "Counting from the valence-band top, the study from r²SCAN+rVV10's energies, in the same gap, has (0/−1) at 0.84 eV. That study's energy at a charge of 0 isn't plain r²SCAN's, whose self-interaction tends to spread a carrier. The trapped hole's energy is taken from its orbital, as calculated in the same structure without that carrier.", "At a charge of −1, it has 4 Se at 2.37 Å, where Si had 4 Se at 2.28 Å.", "With self-interaction taken out, the study in r²SCAN traps a hole 0.84 eV from the valence-band top, at a charge of 0. Methods can differ by half an eV or more on such a carrier, even on one structure.", "These further numbers aren't settled. A state at a charge of 0 isn't counted, since a carrier is bound less than in r²SCAN with its self-interaction taken out. If it is counted, then by HSE06's own states, at 0 and −1, (0/−1) lies 0.52 eV above the valence-band top.", "No starting structure put a second hole into the first one's distortion, so a state with two may lie lower than any here, which would deepen its level or add one.", "HSE06 often makes so wide a gap too narrow, by a few tenths of an eV or, in the widest, by over 2 eV, so levels may lie further from one edge or both than is given, and one just inside the true gap may be missed."]}, "run_times": {"this_property": ["Our DFT code, r²SCAN single point, 2 runs (48 atoms): 16 s (8 k-points) and 29 s (36 k-points) on 16 vCPUs (AMD EPYC).", "Our DFT code, r²SCAN single point with band energies, 3 runs (48 atoms): from 18 s (20 k-points, bands at 4 k-points) to 36 s (8 k-points, bands at 28 k-points) on 16 vCPUs (AMD EPYC), summing to 75 s.", "Our DFT code, HSE06 single point with band energies (48 atoms, 4 k-points, bands at 1 k-point): 6.7 min on 32 vCPUs (Intel Xeon).", "Our DFT code, r²SCAN DFPT Γ-point phonons, permittivity and Born charges with their ground state (48 atoms, 12 k-points, 24-point k-mesh for the density and further k-points of its own for the field's response): 7.5 min on 16 vCPUs (AMD EPYC).", "pydefect, finite-size charge corrections, 21 runs: 2 to 4 s each on 4 vCPUs, summing to 56 s.", "Its runs, timed or not, include those on the perfect crystal, and the semilocal search for the defect's structures."]}}